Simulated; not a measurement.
{"series": "A free film of a compound in the phase polar orthorhombic (Pca2₁) with (111) faces, 5 layers of cations thick, at its crystal's own lattice, with 2 × (H2O taken up) on each face of the cell", "what_changes": "the compound", "about": "These values are gathered from the members' own records, and the series may have further members that aren't given here. A pair of members is compared in the methods that have both. The methods disagree on it if two put it in opposite orders, each by more than any stated margin, and it's otherwise too close to tell if one is within that margin. Signs are counted likewise. A percentage is null where the mean size is within the margin. Agreement between methods doesn't show that they're right.", "quantities": [{"quantity": "the film's energy over the compound's usual crystal, against free H2O at 0 K, in meV per cation", "methods_and_checks": ["Single points, in VASP unless another code is named, on r²SCAN+rVV10 structures that the learned potential PET-MAD searched, at 0 K with static nuclei. One-shot HSE06 is HSE06's energy and levels on r²SCAN+rVV10's orbitals, without self-consistency. r²SCAN+rVV10's adsorption energies of water, with no vibrations, against 10 heats measured on oxides' powders: 39% off on average (our mark is 25%), and 10 are too large in size; the changes between them are 59% off (mark 50%), and 26 of 33 go the right way. This missed our marks. r²SCAN+rVV10's adsorption energies of water and ammonia, with no vibrations, against 6 from thermal desorption off single faces of TiO2 and MgO: 24% off on average (our mark is 25%), and 5 are too large in size; the changes between them are 40% off (mark 50%), and 6 of 6 go the right way. This met our marks. r²SCAN+rVV10's surface energies with water, against 7 measured on powders: 62% off on average (our mark is 25%), and 0 are too large in size; the changes between them are 92% off (mark 50%), and 13 of 17 go the right way. This missed our marks. A search with twice the effort, from another seed, found a lower form, by over 0.02 J/m², in 3 of 34 films with an ending or moved ions that keep their phase. The largest gain was 0.09 J/m², or 8% of their mean surface energy. The records give the forms so found, but a film with no such start may have missed as much."], "members": [{"member": "HfO2", "note": "Its faces have over 11 μC/cm² of uncancelled charge.", "r²SCAN+rVV10": 223.5, "r²SCAN": 194.7, "PBEsol": 181.0, "LDA": 160.2, "one-shot HSE06": 198.2}, {"member": "ZrO2", "note": "A film that we count as having left this phase is 0.01 J/m² lower in r²SCAN+rVV10. Its faces have over 11 μC/cm² of uncancelled charge.", "r²SCAN+rVV10": 195.7, "r²SCAN": 169.2, "PBEsol": 162.2, "LDA": 139.8, "one-shot HSE06": 179.3}, {"member": "Hf0.5Zr0.5O2", "note": "Its faces have over 11 μC/cm² of uncancelled charge.", "r²SCAN+rVV10": 204.6, "r²SCAN": 180.1, "PBEsol": 159.7, "LDA": 129.1, "one-shot HSE06": 188.9}], "agreement": {"margin": 3.0, "all methods": {"on_each_member's_sign": {"agree": 3, "disagree": 0}, "on_each_pair's_order": {"agree": 2, "disagree": 1}}, "r²SCAN against r²SCAN+rVV10": {"on_each_member's_sign": {"agree": 3, "disagree": 0}, "on_each_pair's_order": {"agree": 3, "disagree": 0}, "mean_difference": -26.6, "mean_absolute_difference_as_percent_of_the_mean_size": 12.8, "mean_absolute_difference_in_changes_between_members_as_percent_of_their_mean_size": 15.5}, "PBEsol against r²SCAN+rVV10": {"on_each_member's_sign": {"agree": 3, "disagree": 0}, "on_each_pair's_order": {"agree": 2, "disagree": 0, "too_close_to_tell": 1}, "mean_difference": -40.3, "mean_absolute_difference_as_percent_of_the_mean_size": 19.4, "mean_absolute_difference_in_changes_between_members_as_percent_of_their_mean_size": 41.0}, "LDA against r²SCAN+rVV10": {"on_each_member's_sign": {"agree": 3, "disagree": 0}, "on_each_pair's_order": {"agree": 2, "disagree": 1}, "mean_difference": -64.9, "mean_absolute_difference_as_percent_of_the_mean_size": 31.2, "mean_absolute_difference_in_changes_between_members_as_percent_of_their_mean_size": 70.5}, "one-shot HSE06 against r²SCAN+rVV10": {"on_each_member's_sign": {"agree": 3, "disagree": 0}, "on_each_pair's_order": {"agree": 3, "disagree": 0}, "mean_difference": -19.1, "mean_absolute_difference_as_percent_of_the_mean_size": 9.2, "mean_absolute_difference_in_changes_between_members_as_percent_of_their_mean_size": 34.5}}}, {"quantity": "the film's gap, in eV", "methods_and_checks": ["Single points, in VASP unless another code is named, on r²SCAN+rVV10 structures that the learned potential PET-MAD searched, at 0 K with static nuclei. One-shot HSE06 is HSE06's energy and levels on r²SCAN+rVV10's orbitals, without self-consistency. The crystals' ionisation energies in HSE06, one-shot or self-consistent, against 9 from photoemission on oxides and GaN: 7% off on average (our mark is 10%), and 3 are too large in size; the changes between them are 71% off (mark 50%), and 24 of 27 go the right way. This missed our marks. A search with twice the effort, from another seed, found a lower form, by over 0.02 J/m², in 3 of 34 films with an ending or moved ions that keep their phase. The largest gain was 0.09 J/m², or 8% of their mean surface energy. The records give the forms so found, but a film with no such start may have missed as much. With hydrogen on the faces, the levels depend on which of several nearly tied arrangements is lowest. In 33 of our first 94 watered films with several forms, those within 0.1 eV of each other differed by over 0.5 eV in the vacuum's step, and by up to 1.9 eV, or 30% of an ionisation energy. One-shot gaps are wider than self-consistent ones by 10% in TiO2, 32% in CeO2, and within 5% of them in our other compounds that had both."], "members": [{"member": "HfO2", "note": "Its faces have over 11 μC/cm² of uncancelled charge.", "r²SCAN+rVV10": 3.59, "one-shot HSE06": 4.89}, {"member": "ZrO2", "note": "A film that we count as having left this phase is 0.01 J/m² lower in r²SCAN+rVV10. Its faces have over 11 μC/cm² of uncancelled charge.", "r²SCAN+rVV10": 3.44, "one-shot HSE06": 4.7}, {"member": "Hf0.5Zr0.5O2", "note": "Its faces have over 11 μC/cm² of uncancelled charge.", "r²SCAN+rVV10": 3.38, "one-shot HSE06": 4.64}], "agreement": {"margin": 0.05, "one-shot HSE06 against r²SCAN+rVV10": {"on_each_member's_sign": {"agree": 3, "disagree": 0}, "on_each_pair's_order": {"agree": 3, "disagree": 0}, "mean_difference": 1.27, "mean_absolute_difference_as_percent_of_the_mean_size": 36.7, "mean_absolute_difference_in_changes_between_members_as_percent_of_their_mean_size": 19.0}}}, {"quantity": "the energy of the change from the bare film, against free H2O at 0 K, in eV for each (H2O taken up)", "methods_and_checks": ["Single points, in VASP unless another code is named, on r²SCAN+rVV10 structures that the learned potential PET-MAD searched, at 0 K with static nuclei. One-shot HSE06 is HSE06's energy and levels on r²SCAN+rVV10's orbitals, without self-consistency. r²SCAN+rVV10's adsorption energies of water, with no vibrations, against 10 heats measured on oxides' powders: 39% off on average (our mark is 25%), and 10 are too large in size; the changes between them are 59% off (mark 50%), and 26 of 33 go the right way. This missed our marks. r²SCAN+rVV10's adsorption energies of water and ammonia, with no vibrations, against 6 from thermal desorption off single faces of TiO2 and MgO: 24% off on average (our mark is 25%), and 5 are too large in size; the changes between them are 40% off (mark 50%), and 6 of 6 go the right way. This met our marks. r²SCAN+rVV10's surface energies with water, against 7 measured on powders: 62% off on average (our mark is 25%), and 0 are too large in size; the changes between them are 92% off (mark 50%), and 13 of 17 go the right way. This missed our marks. A search with twice the effort, from another seed, found a lower form, by over 0.02 J/m², in 3 of 34 films with an ending or moved ions that keep their phase. The largest gain was 0.09 J/m², or 8% of their mean surface energy. The records give the forms so found, but a film with no such start may have missed as much."], "members": [{"member": "HfO2", "note": "Its faces have over 11 μC/cm² of uncancelled charge.", "r²SCAN+rVV10": -1.578, "r²SCAN": -1.44, "PBEsol": -1.388, "LDA": -1.781, "one-shot HSE06": -1.27}, {"member": "ZrO2", "note": "A film that we count as having left this phase is 0.01 J/m² lower in r²SCAN+rVV10. Its faces have over 11 μC/cm² of uncancelled charge.", "r²SCAN+rVV10": -1.464, "r²SCAN": -1.33, "PBEsol": -1.294, "LDA": -1.692, "one-shot HSE06": -1.194}, {"member": "Hf0.5Zr0.5O2", "note": "Its faces have over 11 μC/cm² of uncancelled charge.", "r²SCAN+rVV10": -1.525, "r²SCAN": -1.375, "PBEsol": -1.39, "LDA": -1.823, "one-shot HSE06": -1.221}], "agreement": {"margin": 0.03, "all methods": {"on_each_member's_sign": {"agree": 3, "disagree": 0}, "on_each_pair's_order": {"agree": 1, "disagree": 1, "too_close_to_tell": 1}}, "r²SCAN against r²SCAN+rVV10": {"on_each_member's_sign": {"agree": 3, "disagree": 0}, "on_each_pair's_order": {"agree": 3, "disagree": 0}, "mean_difference": 0.141, "mean_absolute_difference_as_percent_of_the_mean_size": 9.2, "mean_absolute_difference_in_changes_between_members_as_percent_of_their_mean_size": 14.0}, "PBEsol against r²SCAN+rVV10": {"on_each_member's_sign": {"agree": 3, "disagree": 0}, "on_each_pair's_order": {"agree": 2, "disagree": 0, "too_close_to_tell": 1}, "mean_difference": 0.165, "mean_absolute_difference_as_percent_of_the_mean_size": 10.8, "mean_absolute_difference_in_changes_between_members_as_percent_of_their_mean_size": 48.2}, "LDA against r²SCAN+rVV10": {"on_each_member's_sign": {"agree": 3, "disagree": 0}, "on_each_pair's_order": {"agree": 2, "disagree": 1}, "mean_difference": -0.243, "mean_absolute_difference_as_percent_of_the_mean_size": 16.0, "mean_absolute_difference_in_changes_between_members_as_percent_of_their_mean_size": 83.3}, "one-shot HSE06 against r²SCAN+rVV10": {"on_each_member's_sign": {"agree": 3, "disagree": 0}, "on_each_pair's_order": {"agree": 2, "disagree": 0, "too_close_to_tell": 1}, "mean_difference": 0.294, "mean_absolute_difference_as_percent_of_the_mean_size": 19.3, "mean_absolute_difference_in_changes_between_members_as_percent_of_their_mean_size": 33.3}}}, {"quantity": "the vacuum's level beside the polarisation's negative face, over that beside its positive one, in eV", "methods_and_checks": ["Single points, in VASP unless another code is named, on r²SCAN+rVV10 structures that the learned potential PET-MAD searched, at 0 K with static nuclei. One-shot HSE06 is HSE06's energy and levels on r²SCAN+rVV10's orbitals, without self-consistency. It hasn't been checked against measurements. A search with twice the effort, from another seed, found a lower form, by over 0.02 J/m², in 3 of 34 films with an ending or moved ions that keep their phase. The largest gain was 0.09 J/m², or 8% of their mean surface energy. The records give the forms so found, but a film with no such start may have missed as much. With hydrogen on the faces, the levels depend on which of several nearly tied arrangements is lowest. In 33 of our first 94 watered films with several forms, those within 0.1 eV of each other differed by over 0.5 eV in the vacuum's step, and by up to 1.9 eV, or 30% of an ionisation energy."], "members": [{"member": "HfO2", "note": "Its faces have over 11 μC/cm² of uncancelled charge.", "r²SCAN+rVV10": 1.64, "r²SCAN": 1.65, "PBEsol": 1.47, "LDA": 1.46}, {"member": "ZrO2", "note": "A film that we count as having left this phase is 0.01 J/m² lower in r²SCAN+rVV10. Its faces have over 11 μC/cm² of uncancelled charge.", "r²SCAN+rVV10": 1.03, "r²SCAN": 1.03, "PBEsol": 0.91, "LDA": 0.92}, {"member": "Hf0.5Zr0.5O2", "note": "Its faces have over 11 μC/cm² of uncancelled charge.", "r²SCAN+rVV10": 1.43, "r²SCAN": 1.44, "PBEsol": 1.3, "LDA": 1.31}], "agreement": {"margin": 0.05, "all methods": {"on_each_member's_sign": {"agree": 3, "disagree": 0}, "on_each_pair's_order": {"agree": 3, "disagree": 0}}, "r²SCAN against r²SCAN+rVV10": {"on_each_member's_sign": {"agree": 3, "disagree": 0}, "on_each_pair's_order": {"agree": 3, "disagree": 0}, "mean_difference": 0.00667, "mean_absolute_difference_as_percent_of_the_mean_size": 0.5, "mean_absolute_difference_in_changes_between_members_as_percent_of_their_mean_size": 1.6}, "PBEsol against r²SCAN+rVV10": {"on_each_member's_sign": {"agree": 3, "disagree": 0}, "on_each_pair's_order": {"agree": 3, "disagree": 0}, "mean_difference": -0.14, "mean_absolute_difference_as_percent_of_the_mean_size": 10.2, "mean_absolute_difference_in_changes_between_members_as_percent_of_their_mean_size": 8.2}, "LDA against r²SCAN+rVV10": {"on_each_member's_sign": {"agree": 3, "disagree": 0}, "on_each_pair's_order": {"agree": 3, "disagree": 0}, "mean_difference": -0.137, "mean_absolute_difference_as_percent_of_the_mean_size": 10.0, "mean_absolute_difference_in_changes_between_members_as_percent_of_their_mean_size": 11.5}}}, {"quantity": "the polar shift in the film's middle, as a percentage of the crystal's", "methods_and_checks": ["Single points, in VASP unless another code is named, on r²SCAN+rVV10 structures that the learned potential PET-MAD searched, at 0 K with static nuclei. One-shot HSE06 is HSE06's energy and levels on r²SCAN+rVV10's orbitals, without self-consistency. It hasn't been checked against measurements. A search with twice the effort, from another seed, found a lower form, by over 0.02 J/m², in 3 of 34 films with an ending or moved ions that keep their phase. The largest gain was 0.09 J/m², or 8% of their mean surface energy. The records give the forms so found, but a film with no such start may have missed as much. With hydrogen on the faces, the levels depend on which of several nearly tied arrangements is lowest. In 33 of our first 94 watered films with several forms, those within 0.1 eV of each other differed by over 0.5 eV in the vacuum's step, and by up to 1.9 eV, or 30% of an ionisation energy."], "members": [{"member": "HfO2", "note": "Its faces have over 11 μC/cm² of uncancelled charge.", "r²SCAN+rVV10": 71.0}, {"member": "ZrO2", "note": "A film that we count as having left this phase is 0.01 J/m² lower in r²SCAN+rVV10. Its faces have over 11 μC/cm² of uncancelled charge.", "r²SCAN+rVV10": 64.0}, {"member": "Hf0.5Zr0.5O2", "note": "Its faces have over 11 μC/cm² of uncancelled charge.", "r²SCAN+rVV10": 74.0}]}]}